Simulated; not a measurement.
{"formula": "CuInS2", "space_group": "Pnma", "property": "relaxed structure and formation energy", "method": {"name": "r²SCAN", "program": "dft", "known_error": "On compounds other than oxides and halides in our tests, it missed measured formation enthalpies by 0.06 eV per atom and volumes by 1.6% on average. Its competing phases and elements may have used any of our builds. Put on one zero, their energies agreed within 0.13 meV per atom in nine of ten, but about one magnetic run in fifty ended in another state."}, "notes": ["A learned potential took the relaxation's first steps, and DFT finished it. No distortion of lower symmetry was looked for, except any that an order of spins or orbitals brings, so the crystal may be unstable against one.", "The hull is built from a list of measured and predicted phases of these elements, in the same method. Most of those were relaxed by a learned potential and then loosely by DFT, which in a few left the potential's cell as it was.", "In our tests the cohesive energies of 22 transition metals missed by 0.4 eV per atom on average, and a compound carries its elements' errors in proportion.", "A label such as S1 counts that element's sites, in the structure's order.", "The formation energy is relative to fcc Cu, tetragonal In and orthorhombic S₈.", "r²SCAN puts Cu's and Ag's filled d levels too high, so such a compound's gap is typically 0.6 to 1.1 eV too narrow, and can close."], "caution": "Some of these results are doubtful; see the notes after them.", "values": {"formation_energy_eV_per_atom": -0.574, "energy_above_hull_meV_per_atom": 66, "cohesive_energy_eV_per_atom": 3.62, "band_gap_eV": 0.69, "gap_is_direct": true, "least_direct_gap_eV": 0.69, "density_g_per_cm3": 5.15, "volume_Å3_per_atom": 19.53, "magnetic_order": "none", "dimensions_of_bonding": 3, "is_polar": false, "nearest_neighbours_Å": {"Cu–S": 2.2, "In–S": 2.59}, "neighbours": {"Cu": "4 S (1 at 2.20, 1 at 2.24 and 2 at 2.60 Å, the nearest two 133° apart) and 2 Cu at 2.60 Å [CuS₄ tetrahedron, uneven bonds, angles 95 to 133°]", "In": "6 S at 2.59 to 2.75 Å [InS₆ octahedron, angles 82 to 98°]", "S1": "3 Cu (1 at 2.20 and 2 at 2.60 Å) and 3 In (2 at 2.68 and 1 at 2.75 Å)", "S2": "1 Cu at 2.24 Å and 3 In (1 at 2.59 and 2 at 2.60 Å)"}, "shortest_distances_of_other_pairs_Å": {"Cu–In": 3.59, "In–In": 3.83}, "lowest_mixture_of_other_formulas": [{"formula": "CuIn5S8", "space_group": "F-43m", "share_of_atoms": 0.5, "formation_energy_eV_per_atom": -0.738, "structure_is_from": "the Materials Project"}, {"formula": "Cu2InS3", "space_group": "Fdd2", "share_of_atoms": 0.429, "formation_energy_eV_per_atom": -0.535, "structure_is_from": "Alexandria"}, {"formula": "Cu", "share_of_atoms": 0.071}], "energy_above_that_mixture_meV_per_atom": 24}, "measured": ["Measured on CuInS2 (chalcopyrite, I-42d): band gap 1.53 eV.", "Measured on CuInS2 (chalcopyrite, I-42d): band gap 1.55 eV (direct).", "Measured on CuInS2 (I-42d): band gap 1.55 eV (bulk).", "Measured on CuInS2 (I-42d): band gap 1.5 eV (optical absorption and thermoreflectance).", "Measured on CuInS2 (chalcopyrite, I-42d): band gap 1.5 eV (298 K).", "Measured on CuInS2 (roquesite, I-42d): density 4.78 g/cm³ (calculated from cell, X-ray cell).", "Measured on CuInS2 (chalcopyrite, I-42d): density 4.75 g/cm³.", "Measured on CuInS2 (I-42d): formation enthalpy -221.7 kJ/mol, or -0.5744 eV/atom.", "Measured on InCuS2 (I-42d): formation enthalpy -222 kJ/mol, or -0.574 eV per atom (give or take 0.034, from 902 to 1,110 K, by Knudsen-cell mass spectrometry).", "Measured on InCuS2 (I-42d): volume 21.04 Å³/atom (diffraction).", "Measured on InCuS2 (I-42d): volume 21.22 Å³/atom (diffraction)."], "structure": {"cell": {"a": 12.884, "b": 3.835, "c": 6.325}, "sites": [["Cu", "4c", 0.0583, 0.25, 0.0708], ["In", "4c", 0.3599, 0.25, 0.0218], ["S", "4c", 0.0353, 0.25, 0.7269], ["S", "4c", 0.2008, 0.25, 0.2727]], "relaxed_in": "r²SCAN", "before_relaxation": {"source": "a calculated one from the Open Quantum Materials Database", "space_group": "Pnma", "cell": {"a": 13.022, "b": 3.881, "c": 6.345}, "sites": [["Cu", "4c", 0.0558, 0.25, 0.0734], ["In", "4c", 0.3593, 0.25, 0.0195], ["S", "4c", 0.0342, 0.25, 0.7264], ["S", "4c", 0.1996, 0.25, 0.2691]]}}, "notes_on_the_results": {"notes": ["With a gap as narrow as this crystal's, r²SCAN can put the wrong valley lowest, as it does in Ge.", "Through its 4 S, Cu shares edges with 2 Cu and 3 In, and corners with 2 Cu (Cu–S–Cu 95°) and 6 In. Through its 6 S, In shares edges with 3 Cu and 4 In, and corners with 6 Cu and 4 In (In–S–In 127°).", "The crystal lies 66 meV per atom above another structure of this formula, a measured one (COD 9009929) in space group I-42d. That structure has a formation energy of −0.640 eV per atom and 21.2 Å³ per atom, and is listed with 8 atoms in its primitive cell. On its own mesh of k-points, that structure's gap is 0.4 eV in r²SCAN (a full calculation, which looks between those k-points, may find it up to 1 eV narrower, or closed).", "No moments survive from a start with parallel spins.", "The band gap is direct, at Γ."]}, "run_times": {"relaxation_and_ground_state": ["The learned potential PET-MAD, first guess at the structure, which DFT may not use (16 atoms): 12 s on 4 vCPUs (AMD EPYC).", "r²SCAN single point, 3 runs (16 atoms): from 15 s (30 k-points, spin-polarised) to 23 s (128 k-points) on 4 vCPUs (AMD EPYC), summing to 58 s.", "r²SCAN relaxation (16 atoms, 64 k-points, 6 steps): 16 s on 16 vCPUs (AMD EPYC).", "r²SCAN single point with band energies, 2 runs (16 atoms, 80 k-points): 11 s (bands at 29 k-points) and 17 s (bands at 98 k-points) on 16 vCPUs (AMD EPYC).", "r²SCAN single point with band energies (16 atoms, 80 k-points, bands at 17 k-points): 20 s on 4 vCPUs (AMD EPYC).", "Together these used 18 vCPU-minutes."]}}